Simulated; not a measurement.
{"formula": "Fe2GeSi", "space_group": "P4/mmm", "property": "optical response and colour of a metal", "method": {"name": "r²SCAN", "program": "dft", "known_error": "In our tests on 21 metals, its reflectance near 633 nm missed the measured one by 4 percentage points in the median, but by 19 to 28 in copper, TiN and AuAl₂, and in an earlier test by 38 in VN."}, "notes": ["The spectrum is that of independent particles, without local fields or spin–orbit coupling. The free electrons' damping isn't calculated, but taken as 0.1 eV. The transitions between bands are smeared by 0.1 eV, and their lifetimes, which would smooth peaks and dips, are left out.", "A reflectance is a flat surface's at normal incidence, and the colour is that of its mirror reflection in daylight. They and ε are means over polarisations. The film is free-standing and has that mean ε, and the sunlight is AM1.5G. The sphere is far smaller than the wavelength, and a value for a range is a mean over photon energy. The dip is the lowest clear local minimum from 390 to 750 nm, and its place is only rough.", "The lowest plasmon is taken as the first energy at which ε₁ rises through zero with an ε₂ under 2, or under 5 if that zero is sharp. The strongest peak of energy loss can lie far higher. Over 8 eV ε₁ often grazes zero, so the plasmon can be many eV wide, and another zero could have counted. Its energy hasn't been tested against measurement.", "The remaining notes are on the crystal's structure and ground state.", "r²SCAN puts the magnetic metals Cr, Fe and Co too low in energy beside many of their compounds, so one that has been made can seem unstable, most of all where that element is among its competing phases."], "values": {"unscreened_plasma_energy_of_free_electrons_eV": 3.8, "least_unscreened_plasma_energy_over_polarisations_eV": 3.65, "polarisation_of_plasmon_and_onset": "none, as they are those of the mean ε", "lowest_plasmon_eV": 23.13, "interband_onset_eV": null, "reflectance_percent": {"450 nm": 49, "550 nm": 51, "633 nm": 55, "650 nm": 53}, "permittivity_at_633_nm": {"ε1": 9.6, "ε2": 27}, "dip_in_reflectance": {"wavelength_nm": 510, "reflectance_percent": 47}, "interband_ε2": {"0.5 eV": 30, "0.75 eV": 16, "1 eV": 18, "1.25 eV": 18, "1.5 eV": 19, "2 eV": 27, "3 eV": 17, "5 eV": 8.6}, "colour_CIELAB": {"L*": 77, "a*": 5, "b*": 2, "C*": 5}, "sunlight_absorbed_by_an_opaque_piece_percent": 48, "daylight_through_a_10_nm_film_percent": 22, "width_of_hyperbolic_range_eV": 0.0, "absorption_of_a_small_sphere_in_water_um2_per_um3": {"400 to 700 nm": 12, "700 to 1350 nm": 5.2}, "mean_interband_ε2_from_800_to_2500_nm": 19}, "structure": {"cell": {"a": 2.789, "c": 5.61}, "sites": [["Fe", "2g", 0, 0, 0.2593], ["Ge", "1c", 0.5, 0.5, 0], ["Si", "1d", 0.5, 0.5, 0.5]], "relaxed_in": "r²SCAN", "starting_structure": "a calculated one from the Alexandria database"}, "ground_state": {"method": "r²SCAN", "program": "dft", "energy_above_hull_meV_per_atom": 231, "magnetic_order": "none"}, "notes_on_the_results": {"notes": ["The free electrons' plasma energy is 3.80 eV (3.9 across c and 3.6 along c). The mean ε₁ first rises through zero at 0.90 eV, but with an ε₂ of 20 that is too damped to count as a plasmon. The lowest zero that is sharp, or has little loss, is the plasmon at 23.13 eV.", "Up to 8 eV, the mean ε₂ of the transitions between bands has local peaks of 27 at 2.0 eV and 22 at 7.2 eV. It is already over 1 at 0.3 eV, the lowest energy that is looked at, so no onset is given. A clear window, in which it stays under 1 just above the plasmon, is looked for only where the plasmon lies under 5 eV.", "Between 0.5 and 5 eV, a small sphere of it in water absorbs with its most prominent peak at 3.36 eV, where its cross-section for each volume is 45 μm² per μm³ and ε is −1.2 + 7.0i for the polarisation that absorbs most. The sphere's plasmon needs ε₁ near −3.5 and a small ε₂.", "From 0.83 eV to 0.94 eV, ε₁ is negative for one polarisation and positive for another, and that is the widest of several such stretches. But to count as hyperbolic it has to be larger in size than ε₂ in both, and no such range is 0.05 eV wide. Within that stretch it comes nearest at 0.88 eV, where ε is −2.6 + 19i across c and 2.6 + 20i along c."]}, "run_times": {"this_property": ["r²SCAN single point with independent-particle optics (4 atoms, 1,280 k-points, 26 empty bands): 4.9 min on 4 vCPUs (AMD EPYC)."]}}